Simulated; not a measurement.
{"formula": "SrCN2", "space_group": "R-3m", "property": "relaxed structure and ground state", "method": {"name": "RPBE", "program": "dft", "in_general": "The crystal is relaxed with density functional theory in a plane-wave PAW code, using RPBE, a GGA functional, with spin. DFT starts from a learned potential's guess (PET-MAD or PET-OMat) where that lies near the starting structure, and from the starting structure too where the guess goes far. A few collinear magnetic orders are tried wherever a moment survives, and the relaxation keeps the starting symmetry unless such an order lowers it. All this is at 0 K, for perfectly ordered crystals, without zero-point energy, spin–orbit coupling, a Hubbard U or long-range dispersion forces."}, "values": {"volume_Å3_per_atom": 18.25, "density_g_per_cm3": 2.9, "formation_energy_eV_per_atom": -0.765, "band_gap_eV": 3.41, "least_direct_gap_eV": 4.31, "magnetic_order": "none"}, "structure": {"cell": {"a": 4.072, "c": 15.25}, "sites": [["Sr", "3a", 0, 0, 0], ["C", "3b", 0, 0, 0.5], ["N", "6c", 0, 0, 0.4185]], "relaxed_in": "RPBE", "starting_structure": "a measured one from the Crystallography Open Database", "before_relaxation": {"space_group": "R-3m", "cell": {"a": 3.973, "c": 15.028}, "sites": [["Sr", "3a", 0, 0, 0], ["C", "3b", 0, 0, 0.5], ["N", "6c", 0, 0, 0.418]]}}, "measured": ["Measured at an unlisted temperature: a = 3.973 Å and c = 15.028 Å (Liao and Dronskowski, Acta Crystallographica E, 2004; COD 2204347). The relaxed volume is 6.6% larger. In the measured cell, the relaxed fractional coordinates put every atom within 0.01 Å of its measured place."], "notes_on_the_results": {"notes": ["Relaxed SrCN₂: space group R-3m, 4 atoms in the primitive cell, 18.25 Å³ per atom, 2.90 g/cm³", "Neighbours: Sr has 6 N at 2.69 Å [SrN₆ octahedron, angles 81 to 99°]. C has 2 N at 1.24 Å (180° apart). N has 1 C at 1.24 Å and 3 Sr at 2.69 Å.", "Formation energy: −0.765 eV per atom, from fcc Sr (space group Fm-3m, ferromagnetic in RPBE, unlike the real metal), graphite (space group P6_3/mmc) and N₂ molecules.", "Magnetism: no moments survive from a start with parallel spins.", "Band gap (RPBE): 3.41 eV, indirect, from the zone-boundary point k = (0, 0, 1.5) to Γ. The least direct gap is 4.31 eV, at Γ. Here k is in the reciprocal axes of the conventional cell."]}, "run_times": {"this_calculation": ["RPBE single point, 2 runs (4 atoms): 3 s (196 k-points, spin-polarised) and 4 s (675 k-points) on 4 vCPUs (AMD EPYC).", "RPBE relaxation (4 atoms, 196 k-points, 6 steps): 4 s on 4 vCPUs (AMD EPYC).", "RPBE single point with band energies, 4 runs (4 atoms, 196 k-points): from 3 s (bands at 18 k-points) to 4 s (bands at 91 k-points) on 4 vCPUs (AMD EPYC), summing to 13 s.", "Together these used 96 vCPU-seconds."]}}